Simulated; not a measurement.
{"formula": "YPdSb", "space_group": "F-43m", "property": "surface energy and band edges", "of": {"face": "(1 1 1)", "terminations": ["Sb, with Pd at 0.95 Å beneath it as cut", "Y, with Pd at 0.95 Å beneath it as cut"]}, "method": {"name": "r²SCAN on a slab, with HSE06 for the band edges that are marked so", "program": "dft", "known_error": "In our tests on ten faces, ionisation energies were on average 0.4 eV off in HSE06 and 0.8 in r²SCAN, and up to 1.1 and 1.7 too low (MgO), and seven faces' affinities 0.3 and 0.4 eV off on average, and up to 0.9 and 1.2; the surface energy is untested."}, "notes": ["The band edges given are the crystal's own.", "The surface stress is rough: in our test on one face of a metal, it went from 0.8 to 1.9 N/m with the mesh and the thickness.", "The cut breaks 16.0 Y–Sb (3.29 Å), 5.3 Pd–Sb (2.85 Å) and 5.3 Y–Pd (2.85 Å) bonds per nm², for the two new faces together.", "The slab's two sides differ, so its energy and stress are their means, and any pair of numbers is in the order of the terminations.", "The slab is bare and stoichiometric. A learned potential (PET-OMat) chose its cut and starting positions, from which r²SCAN relaxed it, with its middle held. A reconstruction may have been missed.", "The values leave out spin–orbit coupling."], "caution": "Some of these results are doubtful; see the notes after them.", "values": {"mean_surface_energy_J_per_m2": 1.59, "ionisation_energy_eV": [5.01, 3.02], "electron_affinity_eV": [4.72, 2.73], "ionisation_energy_hse06_eV": [5.03, 3.2], "electron_affinity_hse06_eV": [4.6, 2.77], "work_function_eV": [5.16, 3.17], "mean_tensile_surface_stress_averaged_over_directions_N_per_m": 0.6, "outer_atoms_move_out_from_slab_middle_A": [{"Sb": -0.25}, {"Y": -0.04}]}, "structure": {"cell": {"a": 6.575}, "sites": [["Y", "4a", 0, 0, 0], ["Pd", "4c", 0.25, 0.25, 0.25], ["Sb", "4b", 0.5, 0.5, 0.5]], "relaxed_in": "r²SCAN", "starting_structure": "a calculated one from the Materials Project", "slab": {"atoms": 18, "thickness_A": 22.8, "surface_cell": {"a": 4.65, "b": 4.65, "gamma": 120.0}}}, "ground_state": {"method": "r²SCAN", "program": "dft", "energy_above_hull_meV_per_atom": 0, "magnetic_order": "none"}, "notes_on_the_results": {"notes": ["The slab has no gap, because its faces have states of their own or charge passes between them. Moments or a larger reconstruction could open a gap and lower the energy.", "In the slab's middle the Fermi level lies 0.1 eV under the crystal's gap. In a thick crystal, charge would pass between the face and the inside and bend the bands, so the ionisation energy and the affinity may be too low by about as much.", "HSE06 was run on a mesh that is coarse for a slab with no gap, so its band edges are less sure.", "Another cut of this face gives 1.6 J/m², as the mean of its two sides.", "The remaining notes are on the crystal's structure and ground state.", "Without spin–orbit coupling, a narrow gap in r²SCAN of a compound of Sb, Te, Hg or Tl can be too wide as well as too narrow."]}, "run_times": {"this_property": ["The learned potential PET-OMat, first guess at the structure, which DFT may not use (3 atoms): 8 s on 4 vCPUs (Intel Xeon).", "The learned potential PET-OMat, screening and relaxations of candidate slabs, 3 runs (at most 128 atoms): from 27 s (1 face) to 69 s (8 faces) on 16 vCPUs, summing to 2.2 min.", "r²SCAN single point, 14 runs: from 9 s (3 atoms, 441 k-points) to 1.8 min (6 atoms, 1,512 k-points) on 4 vCPUs (AMD EPYC), summing to 9.6 min.", "r²SCAN single point, 11 runs (cell with vacuum): from 19 s (18 atoms, 144 k-points) to 1.9 min (42 atoms, 81 k-points) on 16 vCPUs (AMD EPYC), summing to 10 min.", "r²SCAN single point, 5 runs: from 20 s (6 atoms, 275 k-points) to 93 s (3 atoms, 3,024 k-points) on 4 vCPUs (Intel Xeon), summing to 5.0 min.", "r²SCAN relaxation in a fixed cell, 2 runs (15 atoms, cell with vacuum): 33 s (25 k-points, 4 steps) and 60 s (64 k-points, 3 steps) on 4 vCPUs (Intel Xeon 6975P-C).", "r²SCAN relaxation in a fixed cell (30 atoms, 16 k-points, cell with vacuum, 4 steps): 36 s on 16 vCPUs (AMD EPYC).", "r²SCAN relaxation in a fixed cell, 11 runs (cell with vacuum): from 12 s (12 atoms, 64 k-points, 4 steps) to 80 s (36 atoms, 40 k-points, 4 steps) on 16 vCPUs (AMD EPYC), summing to 7.0 min.", "r²SCAN relaxation in a fixed cell (12 atoms, 25 k-points, cell with vacuum, 5 steps): 26 s on 4 vCPUs (AMD EPYC).", "r²SCAN single point with band energies, 4 runs (cell with vacuum): from 50 s (21 atoms, 144 k-points, bands at 28 k-points) to 2.5 min (36 atoms, 84 k-points, bands at 22 k-points) on 16 vCPUs (AMD EPYC), summing to 6.9 min.", "r²SCAN single point with band energies, 2 runs (3 atoms, bands at 1 k-point): 5 s (6×6×6 k-mesh) and 9 s (7×7×7 k-mesh) on 4 vCPUs (AMD EPYC).", "HSE06 single point with band energies (3 atoms, 6×6×6 k-mesh, bands at 1 k-point): 13 s on 16 vCPUs (AMD EPYC).", "HSE06 single point, 5 runs (cell with vacuum): from 35 s (15 atoms, 25 k-points) to 3.2 min (30 atoms, 16 k-points) on 16 vCPUs (AMD EPYC), summing to 7.5 min.", "Together these used 10 vCPU-hours.", "These runs were for 5 cuts of its faces together."]}}